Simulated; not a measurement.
{"material": "amorphous SiO₂/largely crystalline HfO₂ with an oxide layer of 75% Ho and 25% Ti", "family": "dipole layers between amorphous silica and largely crystalline hafnia", "design": {"dopant": "Ti", "codopant": "Ho", "share": 75}, "added_cations_1e14_per_cm2": {"Ho": 5.44, "Ti": 1.81}, "method": "Learned potentials made this structure. NEP89 quenched the two films, and PET-MAD relaxed them, and then, with every mass set to 25 u, melted the middle of the stack at 5000 K, held it at 3200 K for 4.5 ps, cooled it to 1400 K in 9 ps and then to 100 K, and relaxed it. r²SCAN in our DFT code at 500 eV (PAW, Γ point, dipole correction) then relaxed it for up to 12 steps, towards 0.12 eV/Å. Atoms tagged 0 stayed where the potentials put them, and those tagged 2 moved as one body. The undoped stacks' and crystalline oxides' values were calculated beforehand in our DFT code, with the same PAW files. A threshold shift is the vacuum step of a blank, which is the same stack with a layer of HfO₂, less this stack's. The learned potential is poor for open 4f shells, so it melted Y in place of Ho, and only the DFT relaxation tells the two apart. There Ho is trivalent, with its 4f electrons held in the core, so their levels are left out of the gap.", "check_against_measurements": "This method missed its check: for six elements, differences between mean shifts were 0.32 V off, where 0.25 was allowed and predicting no change gives 0.44. That supports a large change's direction, and not its size. The other quantities are unchecked. No measured shift was compared for Ho. Measured with Ti alone, in other stacks: about +0.25 V for 1 nm of its oxide (Maeng et al., Applied Physics Letters 96, 082905, 2010).", "limits": "There is no silicon channel, gate metal or fixed charge, and the layer was put at the interface by hand. The potentials have no explicit long-range electrostatics. PET-MAD's energies favour large dipoles more than r²SCAN's do, so it probably exaggerates differences between layers. The slab's free faces can set its gap. The melt's height is fixed by an assumed volume for each oxide, which the added thickness mostly repeats.", "note": "This is one small glass. Its step scatters from glass to glass by 0.6 to 1.2 V, depending on the layer, so only the mean of many is a prediction. A state's shares are as our DFT code divides it among the atoms, and another division would give other shares.", "caution": "Some of these results are doubtful; see the notes after them.", "zero_of_the_shifts": "The blank only adds HfO₂ to HfO₂, which should shift nothing, yet its vacuum step lies 0.26 ± 0.05 V from that of the stack with no layer, for an unknown cause. So the zero of these shifts is unsure by about that much, and those from the blank were mostly more negative than the measured ones. This layer's mean shift is negative from the blank and positive from the stack with no layer, so the calculation doesn't show which way it moves a threshold.", "threshold_shift_of_all_cells_V": {"mean": -0.199, "standard_error": 0.074, "cells": 127, "mean_from_the_stack_with_no_layer": 0.061}, "r2SCAN": {"vacuum_step_hafnia_less_silica_eV": -1.407, "slab_gap_eV": 3.236, "highest_filled_state_shares": {"O": 0.95, "Si": 0.04, "Hf": 0.0, "Ho": 0.01, "Ti": 0.0}, "lowest_empty_state_shares": {"O": 0.22, "Si": 0.0, "Hf": 0.02, "Ho": 0.01, "Ti": 0.74}, "threshold_shift_V": -0.489, "largest_force_left_eV_per_angstrom": 0.098, "dopants": {"Ho": {"effective_coordination_number": 4.99, "oxygen_bond_angstrom": 2.254, "share_of_its_oxygens_on_Si": 0.58, "share_of_its_oxygens_on_Hf": 0.38}, "Ti": {"effective_coordination_number": 3.94, "oxygen_bond_angstrom": 1.845, "share_of_its_oxygens_on_Si": 0.44, "share_of_its_oxygens_on_Hf": 0.56}}, "Si_O_Si_bridges": 40, "oxygens_on_one_Si": 16, "O_O_bonds": 0}, "structure_from_the_learned_potentials": {"cell_angstrom": [10.5, 10.5, 29.0], "elements": "O O O O Si Si O Si Si Si Si O O Si O O O O Si O O O Si O O O Si Si O Si Si Si Si O O O O Si O O O Si O Si O O O O Si O O O O O O Si Si O Si O O O O O Si O O O O Si O O Hf O O O O O O O O O O O O O O Hf O Hf O Hf O O Hf O O O O O Hf Hf O Hf O O O O O Hf O Hf Hf Hf O Hf O Hf O Hf O O O O O O Hf Hf Hf O Hf O O O Hf Hf Hf O O O O Hf Hf O O O O O Ho O Ho O O Ho O O O Ho Ho O O Ti Ho O Ti", "tags": "111001101011111101001001001001000101011101111011100000110100111010100101112111121122211222112212121121212222222112221212121211122212112121121112111111111111111111111", "positions_angstrom": [[1.172, 3.009, 10.385], [0.463, 7.269, 13.408], [0.616, 4.656, 14.289], [1.158, 9.436, 7.293], [10.282, 9.322, 8.099], [6.198, 4.475, 16.322], [9.694, 2.061, 15.562], [3.871, 9.848, 6.607], [10.179, 5.852, 13.727], [7.702, 5.45, 6.558], [4.021, 0.084, 9.507], [3.79, 6.845, 10.716], [1.594, 5.45, 11.176], [4.708, 9.896, 13.788], [4.042, 1.972, 11.979], [9.225, 5.467, 12.448], [6.388, 6.367, 6.359], [9.88, 1.079, 10.656], [8.786, 3.986, 8.952], [4.925, 8.612, 6.437], [10.215, 4.714, 9.24], [4.45, 1.598, 8.928], [5.206, 7.167, 7.12], [7.941, 9.671, 10.939], [5.641, 7.363, 8.685], [8.546, 9.056, 5.519], [3.061, 5.822, 11.803], [4.771, 2.083, 7.415], [7.656, 3.997, 5.824], [1.191, 4.548, 9.87], [1.164, 9.407, 5.681], [3.706, 4.853, 8.015], [9.131, 0.048, 5.922], [4.844, 4.907, 9.224], [3.899, 6.18, 7.08], [8.081, 3.804, 10.396], [9.299, 10.493, 7.552], [8.492, 4.064, 12.002], [6.743, 1.465, 11.12], [6.284, 6.17, 11.091], [9.624, 7.906, 7.638], [9.523, 10.015, 10.87], [3.235, 10.227, 13.088], [0.284, 2.145, 11.467], [5.343, 9.931, 10.172], [0.422, 7.996, 5.273], [2.78, 0.214, 10.524], [5.05, 4.639, 15.203], [5.213, 6.425, 9.965], [3.931, 3.467, 7.183], [6.352, 2.299, 7.283], [4.395, 0.877, 6.372], [0.125, 0.099, 5.215], [2.744, 9.601, 5.422], [5.932, 9.954, 12.728], [2.878, 0.904, 12.018], [9.46, 7.758, 6.003], [10.302, 9.52, 12.181], [7.792, 2.586, 6.629], [8.871, 6.288, 5.783], [7.038, 4.007, 12.707], [9.684, 2.997, 12.303], [3.031, 6.301, 13.366], [8.246, 1.367, 5.64], [6.501, 10.413, 11.264], [8.867, 2.793, 7.841], [1.399, 1.48, 12.428], [2.251, 5.004, 8.714], [7.91, 5.144, 8.164], [10.278, 8.775, 13.588], [3.472, 9.816, 8.195], [10.318, 9.263, 9.68], [1.944, 2.575, 18.288], [0.77, 0.685, 17.951], [1.532, 9.515, 23.782], [3.298, 7.784, 18.208], [0.8, 7.89, 18.002], [8.605, 0.804, 18.083], [5.755, 5.972, 19.955], [6.775, 6.016, 23.784], [3.244, 9.587, 20.08], [0.573, 4.108, 17.748], [1.847, 7.764, 21.965], [9.59, 9.52, 23.732], [9.586, 6.024, 23.739], [6.072, 7.763, 18.175], [0.538, 2.516, 19.797], [5.627, 0.767, 23.353], [4.377, 4.274, 21.772], [8.219, 6.02, 22.263], [6.077, 0.727, 18.065], [4.666, 7.772, 19.68], [4.377, 0.767, 21.767], [7.102, 4.269, 21.969], [7.235, 6.083, 18.559], [7.102, 0.768, 21.968], [3.223, 6.015, 20.067], [4.333, 6.027, 23.73], [8.54, 5.981, 20.169], [7.18, 5.803, 16.443], [5.631, 4.268, 23.356], [4.727, 0.784, 19.697], [7.101, 7.768, 21.971], [4.503, 4.299, 19.654], [1.85, 0.767, 21.965], [9.629, 0.768, 21.778], [9.589, 2.518, 23.734], [6.776, 9.518, 23.785], [1.847, 4.271, 21.959], [2.965, 9.516, 22.249], [4.334, 9.519, 23.722], [9.914, 0.754, 19.66], [2.015, 9.491, 18.427], [0.384, 0.766, 23.36], [9.628, 4.271, 21.78], [5.626, 7.768, 23.357], [2.586, 2.374, 16.122], [0.385, 4.267, 23.36], [7.786, 9.268, 16.423], [0.382, 7.765, 23.363], [0.538, 9.53, 19.906], [1.531, 6.013, 23.783], [3.411, 0.896, 18.133], [1.532, 2.52, 23.776], [3.114, 4.292, 18.146], [3.211, 2.546, 20.064], [7.233, 2.425, 18.342], [2.967, 6.018, 22.251], [8.217, 9.518, 22.261], [4.334, 2.519, 23.721], [9.894, 4.244, 19.65], [6.776, 2.518, 23.78], [5.774, 4.397, 17.934], [2.617, 9.771, 16.371], [8.219, 2.518, 22.259], [9.95, 7.75, 19.643], [2.966, 2.52, 22.247], [5.759, 9.535, 19.92], [8.486, 2.462, 20.08], [9.629, 7.765, 21.779], [0.534, 5.959, 19.656], [2.042, 6.135, 18.214], [7.24, 9.471, 18.37], [4.376, 7.767, 21.769], [6.682, 7.3, 14.316], [0.7, 9.468, 14.711], [4.425, 8.471, 14.435], [8.464, 4.256, 18.23], [2.736, 4.443, 14.965], [8.827, 8.744, 14.217], [9.455, 4.02, 16.091], [7.142, 3.143, 16.295], [5.772, 2.594, 19.773], [2.431, 7.975, 14.887], [8.507, 9.526, 20.045], [4.828, 0.546, 14.986], [2.291, 6.141, 16.171], [5.727, 5.806, 13.197], [5.53, 3.162, 11.031], [4.099, 4.594, 12.034], [9.249, 6.162, 15.037], [3.531, 0.795, 16.221], [9.713, 0.126, 16.091], [8.581, 7.615, 18.209], [7.908, 7.601, 15.426]]}, "structure_after_r2SCAN": {"cell_angstrom": [10.5, 10.5, 29.0], "elements": "O O O O Si Si O Si Si Si Si O O Si O O O O Si O O O Si O O O Si Si O Si Si Si Si O O O O Si O O O Si O Si O O O O Si O O O O O O Si Si O Si O O O O O Si O O O O Si O O Hf O O O O O O O O O O O O O O Hf O Hf O Hf O O Hf O O O O O Hf Hf O Hf O O O O O Hf O Hf Hf Hf O Hf O Hf O Hf O O O O O O Hf Hf Hf O Hf O O O Hf Hf Hf O O O O Hf Hf O O O O O Ho O Ho O O Ho O O O Ho Ho O O Ti Ho O Ti", "tags": "111001101011111101001001001001000101011101111011100000110100111010100101112111121122211222112212121121212222222112221212121211122212112121121112111111111111111111111", "positions_angstrom": [[1.257, 3.054, 10.449], [0.614, 7.28, 13.32], [0.77, 4.642, 14.095], [1.158, 9.436, 7.293], [10.282, 9.322, 8.099], [6.349, 4.487, 16.032], [9.928, 1.998, 15.309], [3.871, 9.848, 6.607], [10.317, 5.868, 13.626], [7.702, 5.45, 6.558], [4.067, 0.089, 9.484], [3.806, 6.854, 10.653], [1.575, 5.527, 11.141], [4.954, 9.8, 13.67], [4.155, 1.989, 12.142], [9.336, 5.498, 12.369], [6.388, 6.367, 6.359], [9.999, 1.114, 10.653], [8.786, 3.986, 8.952], [4.925, 8.612, 6.437], [10.228, 4.682, 9.229], [4.45, 1.598, 8.928], [5.206, 7.167, 7.12], [8.023, 9.752, 10.752], [5.641, 7.363, 8.685], [8.546, 9.056, 5.519], [3.059, 5.854, 11.726], [4.771, 2.083, 7.415], [7.656, 3.997, 5.824], [1.197, 4.566, 9.87], [1.164, 9.407, 5.681], [3.706, 4.853, 8.015], [9.131, 0.048, 5.922], [4.853, 4.897, 9.217], [3.899, 6.18, 7.08], [8.104, 3.83, 10.407], [9.299, 10.493, 7.552], [8.543, 4.108, 12.0], [6.742, 1.522, 10.998], [6.255, 6.127, 11.095], [9.624, 7.906, 7.638], [9.602, 10.06, 10.813], [3.419, 10.186, 13.127], [0.374, 2.167, 11.51], [5.42, 9.921, 10.064], [0.422, 7.996, 5.273], [2.91, 0.218, 10.596], [5.156, 4.689, 14.965], [5.227, 6.402, 9.933], [3.931, 3.467, 7.183], [6.352, 2.299, 7.283], [4.395, 0.877, 6.372], [0.125, 0.099, 5.215], [2.744, 9.601, 5.422], [6.114, 9.932, 12.572], [3.007, 0.904, 12.084], [9.46, 7.758, 6.003], [10.282, 9.525, 12.153], [7.792, 2.586, 6.629], [8.871, 6.288, 5.783], [7.105, 4.085, 12.729], [9.726, 3.009, 12.303], [3.125, 6.423, 13.25], [8.246, 1.367, 5.64], [6.588, 10.458, 11.098], [8.867, 2.793, 7.841], [1.502, 1.468, 12.453], [2.251, 5.004, 8.714], [7.91, 5.144, 8.164], [10.525, 8.804, 13.531], [3.472, 9.816, 8.195], [10.42, 9.282, 9.668], [2.114, 2.567, 18.008], [0.941, 0.66, 17.672], [1.696, 9.516, 23.499], [3.458, 7.761, 17.93], [0.96, 7.889, 17.717], [8.764, 0.799, 17.805], [5.91, 5.944, 19.671], [6.939, 6.018, 23.502], [3.396, 9.591, 19.799], [0.734, 4.076, 17.475], [2.011, 7.765, 21.682], [9.754, 9.521, 23.449], [9.751, 6.025, 23.456], [6.231, 7.764, 17.967], [0.702, 2.504, 19.513], [5.792, 0.768, 23.07], [4.541, 4.275, 21.489], [8.383, 6.021, 21.98], [6.233, 0.778, 17.822], [4.812, 7.766, 19.411], [4.541, 0.768, 21.484], [7.267, 4.27, 21.686], [7.387, 6.087, 18.285], [7.266, 0.769, 21.686], [3.38, 6.014, 19.794], [4.497, 6.028, 23.447], [8.697, 6.006, 19.879], [7.19, 5.897, 16.176], [5.795, 4.269, 23.073], [4.877, 0.817, 19.421], [7.265, 7.77, 21.688], [4.666, 4.292, 19.38], [2.014, 0.768, 21.682], [9.793, 0.769, 21.496], [9.753, 2.519, 23.45], [6.94, 9.52, 23.502], [2.012, 4.272, 21.676], [3.129, 9.517, 21.966], [4.498, 9.52, 23.439], [10.079, 0.748, 19.376], [2.176, 9.473, 18.165], [0.549, 0.767, 23.077], [9.792, 4.272, 21.497], [5.791, 7.769, 23.074], [2.788, 2.389, 15.828], [0.549, 4.268, 23.077], [7.704, 9.286, 16.183], [0.546, 7.766, 23.08], [0.689, 9.521, 19.629], [1.695, 6.014, 23.5], [3.575, 0.932, 17.846], [1.696, 2.521, 23.493], [3.279, 4.279, 17.885], [3.373, 2.53, 19.79], [7.382, 2.463, 18.075], [3.132, 6.019, 21.968], [8.381, 9.52, 21.978], [4.498, 2.52, 23.438], [10.058, 4.24, 19.36], [6.94, 2.519, 23.497], [5.952, 4.325, 17.652], [2.891, 9.72, 16.168], [8.383, 2.519, 21.976], [10.089, 7.748, 19.336], [3.13, 2.521, 21.964], [5.89, 9.559, 19.652], [8.647, 2.478, 19.782], [9.794, 7.766, 21.496], [0.681, 5.953, 19.36], [2.199, 6.113, 17.939], [7.349, 9.509, 18.119], [4.541, 7.768, 21.486], [7.205, 7.342, 13.892], [1.051, 9.532, 14.514], [4.744, 8.278, 14.165], [8.638, 4.286, 17.929], [2.888, 4.408, 14.664], [9.221, 8.844, 14.43], [9.668, 3.944, 15.834], [7.353, 3.204, 15.978], [5.946, 2.615, 19.532], [2.644, 7.973, 14.755], [8.666, 9.51, 19.763], [5.133, 0.379, 14.907], [2.456, 6.1, 15.919], [5.637, 6.167, 13.192], [5.618, 3.268, 11.202], [4.014, 4.586, 12.054], [9.452, 6.137, 14.982], [3.712, 0.784, 15.947], [9.865, 0.097, 15.887], [8.748, 7.607, 17.858], [8.075, 7.61, 15.319]]}, "notes_on_the_results": {"known_limit": "Where our DFT code holds a lanthanide's 4f shell in the core, it uses pslibrary's PAW files with an added f projector. That projector was set by agreement with VASP, so a repeat in VASP isn't wholly independent. "}, "run_times": ["melt and quench of 2 cells with the learned potential PET-MAD, 64 runs (165 atoms): 2,099 to 6,058 s each on 4 vCPUs (AMD EPYC, Intel Xeon).", "r²SCAN relaxation in our DFT code, 128 runs (165 atoms): 140 to 911 s each on 16 vCPUs (AMD EPYC, Intel Xeon).", "HSE06 single point in our DFT code, 4 runs (165 atoms): 481 to 736 s each on 16 vCPUs (AMD EPYC)."]}